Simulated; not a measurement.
{"material": "amorphous Si₄₆Al₂₅Ti₂₀B₉ oxide", "family": "silicate glasses and oxynitrides", "design": {"base": "Si", "second": "Ti", "second_percent": 20, "third": "B", "third_percent": 9, "fourth": "Al", "fourth_percent": 25, "nitrogen": 0}, "nominal_atomic_percent": {"Al": 8.83, "B": 3.18, "O": 64.66, "Si": 16.25, "Ti": 7.07}, "method": "The learned potential PET-MAD-S 1.6 cooled 6 melts of about 100 atoms (starting temperature 3900 to 4400 K) at 110 to 120 K/ps, with its pressure corrected to DFT's, to 45% of their starting temperature, and then to 300 K in a few ps. r²SCAN+rVV10 then relaxed each glass's atoms and volume at 0 K. Springs kept the hot anions from pairing. So fast a quench leaves more disorder than a real glass has, and the composition may really crystallise or unmix. VASP then calculated the cells in r²SCAN+rVV10 at one k-point, without spin. A cell counts as relaxed if no force is over 0.15 eV/Å. A learned potential proposes how the ions follow a strain or a field, and directions in which it slides are pinned. That can leave one cell's modulus a fifth too high. The moduli are Voigt's averages, an upper bound. Neighbours are counted within 1.32 times the cation's usual distance to its three nearest anions, and their means are over the cations. The mean bond length averages each kind of bond's median. The formation energy is from the elements' crystals and molecules, whose runs had their own cutoff and k-meshes, with no correction. The electrons' responses are plain r²SCAN's. The spectrum is of independent electrons on a finer mesh, with the empty bands raised by HSE06's shift. Tauc's line is fitted where α is 30,000 to 200,000 per cm, and no gap is given where it ends well below the cells' lowest transitions. The index is at 633 nm, from ε∞ in a finite field, with that spectrum's dispersion.", "check_against_measurements": {"summary": "Against measurements on dense films and bulk glasses of oxides and oxynitrides, this method's mean error, and its root-mean-square error in a change, were: density 1% low and 5% (45 cases); Young's modulus 18% low and 21% (29 cases); index 1% high and 3% (34 cases); dielectric constant κ 3% low and 37% (76 cases); Tauc gap 13% low and 23% (31 cases, and 1 with no value). Over amorphous materials of all sorts, they were 1% high and 2% for 50 bond lengths, and 1% high and 13% for 53 coordination numbers. No formation energy or thermal conductivity was compared.", "properties": {"density": {"bar": "met", "least_change_taken_as_resolved": "12%"}, "Young's modulus": {"bar": "missed, with an error in a change of 21% (23% among films), against a bar of 11% and 64% for predicting no change", "least_change_taken_as_resolved": "26%"}, "refractive index": {"bar": "missed, with an error in a change of 4.1% among films, against a bar of 3.5% and 19% for predicting no change", "least_change_taken_as_resolved": "7%"}, "dielectric constant κ": {"bar": "missed, with an error in a change of 37% (45% among films), against a bar of 15% and 90% for predicting no change", "least_change_taken_as_resolved": "57%"}, "Tauc gap": {"bar": "missed, with an error in a change of 23%, against a bar of 9% and 39% for predicting no change", "least_change_taken_as_resolved": "26%"}, "mean bond length": {"bar": "missed, with an error in a change of 2.7% among films, against a bar of 2% and 22% for predicting no change", "least_change_taken_as_resolved": "4%"}, "mean coordination number": {"bar": "missed, with an error in a change of 13% (15% among films), against a bar of 10% and 69% for predicting no change", "least_change_taken_as_resolved": "17%"}}}, "density_g_per_cm3": {"mean": 2.625, "standard_error": 0.033, "cells": 6}, "youngs_modulus_gpa": {"mean": 72.134, "standard_error": 2.696, "cells": 5}, "refractive_index": {"mean": 1.65, "standard_error": 0.012, "cells": 4}, "static_dielectric_constant": {"mean": 6.203, "standard_error": 0.292, "cells": 4}, "tauc_gap_ev": {"mean": 4.573, "standard_error": 0.098, "cells": 4}, "mean_coordination": {"mean": 4.156, "standard_error": 0.051, "cells": 6}, "mean_bond_length_angstrom": {"mean": 1.7, "standard_error": 0.011, "cells": 6}, "formation_energy_ev_per_atom": {"mean": -3.012, "standard_error": 0.004, "cells": 6}, "reuss_lower_bound_on_youngs_modulus_gpa": 64.928, "neighbours": {"Al": {"O": {"number": 4.226, "median_distance_angstrom": 1.772}}, "B": {"O": {"number": 3.053, "median_distance_angstrom": 1.37}}, "O": {"Al": {"number": 0.58, "median_distance_angstrom": 1.772}, "B": {"number": 0.15, "median_distance_angstrom": 1.37}, "Si": {"number": 1.008, "median_distance_angstrom": 1.622}, "Ti": {"number": 0.534, "median_distance_angstrom": 1.861}}, "Si": {"O": {"number": 4.01, "median_distance_angstrom": 1.622}}, "Ti": {"O": {"number": 4.905, "median_distance_angstrom": 1.861}}}, "spectrum": {"note": "Near and below the gap it includes the defect states that so fast a quench leaves.", "photon_energy_ev": [3.6, 4.1, 4.6, 5.1, 5.6, 6.1, 6.6, 7.1, 7.6], "epsilon_2": [0.002, 0.005, 0.025, 0.199, 0.566, 1.053, 1.389, 1.392, 1.414]}, "notes_on_the_results": {"remarks": ["Cell 6 gave no elastic constants. They came out unstable, which this method's noise can cause.", "HSE06's highest filled and lowest empty levels at Γ, which may be a defect's, lie 3.70, 4.65, 4.16, 4.27 eV apart in the cells. It puts the six levels on each side of the gap 1.34 eV further apart, on average, than r²SCAN does.", "Tauc's line is fitted to the cells' mean r²SCAN spectrum of independent electrons, raised by that much, where α is 30,000 to 200,000 cm⁻¹. α first reaches 10,000 cm⁻¹ at 4.90 eV and 100,000 cm⁻¹ at 5.70 eV.", "The cells' own indices are 1.656, 1.647, 1.679, 1.619, and those cells' mean density is 2.614 g/cm³."]}, "run_times": ["melt and quench on the learned potential PET-MAD-S 1.6 (with VASP's single points, to correct its pressure), 6 runs (99 to 102 atoms): 6,789 to 8,292 s each on 4 vCPUs (AMD EPYC).", "r²SCAN+rVV10 relaxation in VASP, 6 runs (99 to 102 atoms): 540 to 2,110 s each on 16 vCPUs (AMD EPYC).", "r²SCAN response to a field in VASP, 4 runs (99 to 102 atoms): 1,125 to 2,025 s each on 16 vCPUs (AMD EPYC, Intel Xeon).", "r²SCAN response to a field in VASP (again, by damped steps, as the Born charges had missed their sum rule) (99 atoms): 1,658 s on 16 vCPUs (AMD EPYC).", "r²SCAN+rVV10 force constants in VASP, 4 runs (99 to 102 atoms): 572 to 736 s each on 16 vCPUs (AMD EPYC, Intel Xeon).", "r²SCAN+rVV10 elastic constants in VASP, 5 runs (99 to 102 atoms): 858 to 1,078 s each on 16 vCPUs (AMD EPYC, Intel Xeon).", "HSE06 levels in VASP, 4 runs (99 to 102 atoms): 143 to 171 s each on 16 vCPUs (AMD EPYC, Intel Xeon).", "r²SCAN optical spectrum in VASP, 4 runs (99 to 102 atoms): 467 to 675 s each on 16 vCPUs (AMD EPYC, Intel Xeon).", "r²SCAN+rVV10 elastic constants in VASP, with no result: 1,129 s on 16 vCPUs (AMD EPYC)."]}